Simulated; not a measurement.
{"formula": "BaSrPd10", "space_group": "Pmmm", "property": "electric field gradients and quadrupole couplings", "method": {"name": "r²SCAN", "program": "our DFT code", "known_error": "In our tests on 74 crystals, 83 quadrupole couplings of various elements lay typically 10% from the measured ones, and within 25% four times in five, though small ones can be far off."}, "notes": ["The gradients are for atoms at rest. Vzz is the tensor's principal value of largest size. A coupling is the size of eQVzz/h, for the isotope's tabulated quadrupole moment Q (Stone, IAEA, INDC(NDS)-0833, 2021). A site's number counts its element's sites in the structure's order."], "caution": "Some of these results are doubtful; see the notes after them.", "structure": {"cell": {"a": 4.377, "b": 5.472, "c": 9.489}, "sites": [["Ba", "1a", 0, 0, 0], ["Sr", "1g", 0, 0.5, 0.5], ["Pd", "1d", 0.5, 0, 0.5], ["Pd", "1f", 0.5, 0.5, 0], ["Pd", "2q", 0, 0, 0.3369], ["Pd", "2r", 0, 0.5, 0.171], ["Pd", "4v", 0.5, 0.2515, 0.2539]], "relaxed_in": "r²SCAN", "starting_structure": "a calculated one from the Alexandria database"}, "values": {"sites": {"Ba": {"Vzz_1e21_V_per_m2": 6.64, "asymmetry": 0.02, "Vzz_axis": "along a", "isotope": "137Ba", "quadrupole_coupling_size_MHz": 37.9, "highest_NQR_line_MHz": 19.0}, "Sr": {"Vzz_1e21_V_per_m2": 5.2, "asymmetry": 0.02, "isotope": "87Sr", "quadrupole_coupling_size_MHz": 38.4, "highest_NQR_line_MHz": 6.4}, "Pd1": {"Vzz_1e21_V_per_m2": -1.2, "asymmetry": 0.52, "isotope": "105Pd", "quadrupole_coupling_size_MHz": 19.1, "highest_NQR_line_MHz": 5.48}, "Pd2": {"Vzz_1e21_V_per_m2": -2.98, "asymmetry": 0.35, "isotope": "105Pd", "quadrupole_coupling_size_MHz": 47.5, "highest_NQR_line_MHz": 13.9}, "Pd3": {"Vzz_1e21_V_per_m2": -1.48, "asymmetry": 0.42, "isotope": "105Pd", "quadrupole_coupling_size_MHz": 23.7, "highest_NQR_line_MHz": 6.88}, "Pd4": {"Vzz_1e21_V_per_m2": -2.8, "asymmetry": 0.21, "isotope": "105Pd", "quadrupole_coupling_size_MHz": 44.7, "highest_NQR_line_MHz": 13.3}, "Pd5": {"Vzz_1e21_V_per_m2": -2.03, "asymmetry": 0.36, "isotope": "105Pd", "quadrupole_coupling_size_MHz": 32.3, "highest_NQR_line_MHz": 9.47}}}, "ground_state": {"method": "r²SCAN", "program": "our DFT code", "energy_above_hull_meV_per_atom": 1, "magnetic_order": "none"}, "notes_on_the_results": {"notes": ["The gradient at Pd1, Pd2, Pd3, Pd4 and Pd5 is what is left of large parts that cancel. In our repeats of gradients over 0.3 × 10²¹ V/m² that passed our other checks, our DFT code's and VASP's sizes differed by over a quarter at 3 of 36 sites of Pd and 12 of 55 of Pt.", "At Sr, Pd1, Pd2, Pd3, Pd4 and Pd5, a coarser mesh of k-points may change the gradient by up to a quarter, or by 0.04 × 10²¹ V/m² where it is small."]}, "run_times": {"this_property": ["Our DFT code, r²SCAN single point with electric field gradients, 2 runs (12 atoms): 12 s (392 k-points) and 20 s (880 k-points) on 16 vCPUs."]}}